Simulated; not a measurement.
{"formula": "C20H24Cl2N8Ru", "space_group": "I4", "property": "Bader charges", "method": {"name": "r²SCAN+rVV10, with Bader's analysis of the density", "program": "our DFT code", "known_error": "In our tests on over 100 crystals, our DFT code's and VASP's mean charges of an element differed by 0.01 e in the median, and by about 0.3 e at most, in perchlorates, where our DFT code's match a calculation with all the electrons."}, "notes": ["Sites are numbered by element in the order of the structure's list, and are given only where an element's atoms differ by 0.05 e or more.", "A Bader charge is not an oxidation state: in a salt it's usually smaller, and in an alloy it also counts how the atoms share the space.", "Our own script averages the atoms' charges, and gives any maximum of the density on a bond between two like atoms of a non-metal or metalloid to those atoms."], "caution": "The crystal's structure or ground state is in some doubt; see the notes after the results.", "values": {"mean_charges_e": {"Ru": 1.21, "C": 0.43, "N": -1.29, "H": 0.08, "Cl": -0.63}, "charges_of_unlike_sites_e": {"C1": -0.04, "C2": 1.14, "C3": 0.56, "C4": 0.48, "C5": -0.02, "H1": 0.07, "H2": 0.09, "H3": 0.06, "H4": 0.04, "H5": 0.11, "H6": 0.08}, "mean_basin_volumes_Å3": {"Ru": 12.6, "C": 9.8, "N": 14.5, "H": 6.3, "Cl": 29.6}}, "structure": {"cell": {"a": 11.427, "c": 8.367}, "sites": [["Ru", "2a", 0, 0, -0.0042], ["C", "8c", 0.0089, 0.2923, 0.5192], ["C", "8c", 0.0378, 0.2468, 0.097], ["C", "8c", 0.1148, 0.6677, 0.513], ["C", "8c", 0.1681, 0.1923, 0.9034], ["C", "8c", 0.1974, 0.7168, 0.4098], ["N", "8c", 0.0764, 0.1626, -0.0031], ["N", "8c", 0.0785, 0.3543, 0.1086], ["H", "8c", 0.0164, 0.1986, 0.4962], ["H", "8c", 0.0328, 0.7787, 0.1758], ["H", "8c", 0.0582, 0.3393, 0.427], ["H", "8c", 0.0476, 0.3143, 0.6344], ["H", "8c", 0.125, 0.8002, 0.8231], ["H", "8c", 0.1761, 0.7924, 0.337], ["Cl", "2a", 0, 0, 0.2833], ["Cl", "2a", 0, 0, 0.7123]], "relaxed_in": "r²SCAN+rVV10", "starting_structure": "a measured one from the Crystallography Open Database"}, "ground_state": {"method": "r²SCAN+rVV10", "program": "our DFT code", "energy_above_hull_meV_per_atom": 194, "magnetic_order": "none"}, "notes_on_the_results": {"notes": ["The basins leave out 2% of the cell, where the density is under 0.001 electrons per bohr³.", "The remaining notes are on the crystal's structure and ground state.", "Its volume ends 7% smaller and its cell's c ends 9% shorter than in the measured structure from which it began. The calculation leaves out thermal and zero-point expansion.", "In our tests on crystals of molecules, so narrow a gap in r²SCAN+rVV10 was typically 25 to 40% narrower than HSE06's."]}, "run_times": {"this_property": ["Our DFT code, r²SCAN+rVV10 single point with Bader charges (55 atoms, 96 k-points): 33 s on 16 vCPUs (AMD EPYC)."]}}